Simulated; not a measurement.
{"material": "amorphous SiO₂/largely crystalline HfO₂ with an oxide layer of 75% Mg and 25% Ta", "family": "dipole layers between amorphous silica and largely crystalline hafnia", "design": {"dopant": "Mg", "codopant": "Ta", "share": 25}, "added_cations_1e14_per_cm2": {"Mg": 5.44, "Ta": 1.81}, "method": "Learned potentials made this structure. NEP89 quenched the two films, and PET-MAD relaxed them, and then, with every mass set to 25 u, melted the middle of the stack at 5000 K, held it at 3200 K for 4.5 ps, cooled it to 1400 K in 9 ps and then to 100 K, and relaxed it. r²SCAN at 500 eV (PAW, Γ point, dipole correction) then relaxed it for up to 12 steps, towards 0.12 eV/Å. Atoms tagged 0 stayed where the potentials put them, and those tagged 2 moved as one body. The undoped stacks' and crystalline oxides' values were calculated beforehand in the DFT code, with the same PAW files. A threshold shift is the vacuum step of a blank, which is the same stack with a layer of HfO₂, less this stack's.", "check_against_measurements": "This method missed its check: for six elements, differences between mean shifts were 0.32 V off, where 0.25 was allowed and predicting no change gives 0.44. That supports a large change's direction, and not its size. The other quantities are unchecked.", "limits": "There is no silicon channel, gate metal or fixed charge, and the layer was put at the interface by hand. The potentials have no explicit long-range electrostatics. PET-MAD's energies favour large dipoles more than r²SCAN's do, so it probably exaggerates differences between layers. The slab's free faces can set its gap. The melt's height is fixed by an assumed volume for each oxide, which the added thickness mostly repeats.", "note": "This is one small glass. Its step scatters from glass to glass by 0.6 to 1.2 V, depending on the layer, so only the mean of many is a prediction. A state's shares are as the DFT code divides it among the atoms, and another division would give other shares.", "zero_of_the_shifts": "The blank only adds HfO₂ to HfO₂, which should shift nothing, yet its vacuum step lies 0.26 ± 0.05 V from that of the stack with no layer, for an unknown cause. So the zero of these shifts is unsure by about that much, and those from the blank were mostly more negative than the measured ones.", "threshold_shift_of_all_cells_V": {"mean": -0.267, "standard_error": 0.081, "cells": 128, "mean_from_the_stack_with_no_layer": -0.003}, "r2SCAN": {"vacuum_step_hafnia_less_silica_eV": 0.108, "slab_gap_eV": 3.871, "highest_filled_state_shares": {"Si": 0.0, "O": 0.94, "Hf": 0.05, "Mg": 0.0, "Ta": 0.0}, "lowest_empty_state_shares": {"Si": 0.0, "O": 0.37, "Hf": 0.16, "Mg": 0.01, "Ta": 0.46}, "threshold_shift_V": -0.504, "largest_force_left_eV_per_angstrom": 0.119, "dopants": {"Mg": {"effective_coordination_number": 4.77, "oxygen_bond_angstrom": 2.05, "share_of_its_oxygens_on_Si": 0.6, "share_of_its_oxygens_on_Hf": 0.5}, "Ta": {"effective_coordination_number": 5.62, "oxygen_bond_angstrom": 1.979, "share_of_its_oxygens_on_Si": 0.25, "share_of_its_oxygens_on_Hf": 0.83}}, "Si_O_Si_bridges": 41, "oxygens_on_one_Si": 14, "O_O_bonds": 0}, "structure_from_the_learned_potentials": {"cell_angstrom": [10.5, 10.5, 30.0], "elements": "Si O O Si Si Si Si O O Si Si O Si O O O O O O Si O O Si O O O O Si O Si O Si O O O O O O Si O O O Si O Si O Si Si O Si O Si Si O O Si O O O O O O O Si O Si O O O O O O O O O O Hf O O O O O O Hf Hf O Hf Hf Hf Hf O Hf O O Hf Hf Hf O O O O O O Hf Hf O O O O O O O Hf O O Hf O O O O O Hf O Hf O O O O O O O Hf O Hf O Hf Hf O O O Hf O Hf Hf Mg O Mg Mg Mg Ta O O O Ta O O O O Mg O Mg O O", "tags": "1110011111001010100011011001101010001010101110000111001010011011011101011112112112111111121112112111212211211121221112212111221212211211211122111111111111111111111", "positions_angstrom": [[8.921, 9.356, 17.209], [4.585, 4.719, 10.81], [1.288, 1.859, 12.469], [3.596, 3.694, 6.877], [5.059, 10.08, 8.696], [7.769, 6.066, 13.437], [0.054, 5.645, 12.898], [9.49, 0.508, 12.493], [6.551, 4.957, 12.998], [1.376, 8.409, 12.487], [6.963, 6.134, 8.464], [6.933, 4.547, 8.754], [9.44, 9.892, 11.347], [4.485, 0.013, 5.486], [6.912, 7.334, 12.858], [4.47, 0.942, 8.0], [9.245, 0.358, 16.812], [0.477, 1.61, 8.143], [4.698, 9.013, 7.549], [1.615, 8.083, 7.335], [2.689, 4.236, 12.642], [10.327, 5.92, 9.577], [4.222, 6.594, 6.829], [0.264, 4.527, 11.701], [7.844, 3.569, 11.027], [10.227, 4.294, 7.486], [6.672, 10.283, 8.863], [4.15, 9.394, 11.424], [0.374, 5.096, 14.347], [5.058, 1.201, 6.483], [7.77, 8.528, 16.372], [3.952, 9.093, 6.085], [9.874, 0.042, 9.928], [4.401, 7.62, 5.549], [2.312, 8.982, 6.126], [0.42, 6.954, 7.263], [2.286, 5.875, 10.629], [8.428, 6.353, 7.761], [4.343, 3.329, 9.958], [5.656, 6.439, 7.572], [0.075, 8.759, 11.637], [4.059, 3.789, 8.424], [2.692, 2.587, 12.417], [3.363, 2.444, 10.92], [7.151, 3.216, 9.609], [4.502, 2.638, 6.032], [7.608, 0.792, 7.964], [0.862, 3.185, 7.961], [8.03, 2.126, 8.836], [6.903, 7.908, 11.26], [1.386, 9.206, 13.895], [0.954, 5.03, 10.299], [9.959, 5.845, 8.002], [2.048, 3.235, 6.86], [8.021, 9.073, 11.213], [10.395, 0.1, 8.397], [7.027, 6.923, 9.941], [1.39, 3.783, 9.387], [3.802, 5.15, 6.228], [4.082, 10.008, 9.945], [4.465, 0.022, 12.498], [8.996, 0.065, 7.535], [9.109, 6.258, 12.576], [3.421, 5.405, 11.706], [0.916, 9.347, 8.136], [7.251, 3.528, 12.549], [5.735, 2.524, 9.926], [5.367, 8.359, 11.244], [6.688, 1.162, 6.648], [3.505, 2.138, 13.774], [2.917, 7.122, 7.744], [6.319, 2.24, 12.708], [1.615, 0.671, 20.398], [1.553, 3.667, 19.982], [4.013, 4.956, 15.233], [6.922, 0.146, 24.514], [5.876, 9.205, 15.976], [7.18, 3.155, 17.546], [8.852, 5.922, 22.874], [2.19, 6.295, 18.14], [1.412, 2.03, 18.133], [10.116, 3.882, 22.132], [6.303, 1.572, 19.634], [5.42, 3.296, 18.517], [8.468, 3.972, 18.745], [2.637, 9.612, 17.854], [0.122, 1.782, 16.529], [5.925, 6.204, 19.682], [0.361, 2.246, 21.038], [5.45, 5.722, 23.383], [9.28, 7.435, 20.812], [5.786, 2.204, 21.533], [4.111, 10.224, 20.239], [3.763, 9.314, 23.342], [2.976, 0.935, 18.841], [0.038, 5.752, 21.547], [7.789, 7.5, 22.168], [4.137, 1.899, 17.497], [3.476, 4.25, 17.577], [6.586, 10.321, 14.477], [6.835, 4.724, 24.357], [10.101, 2.18, 14.698], [0.555, 7.423, 22.638], [5.682, 9.765, 23.323], [2.718, 8.011, 19.178], [6.558, 8.147, 20.444], [7.596, 2.589, 22.424], [6.408, 5.999, 21.657], [4.311, 5.071, 19.884], [4.061, 2.428, 20.174], [2.174, 2.385, 22.258], [8.5, 9.185, 18.804], [2.927, 0.457, 22.086], [6.248, 7.793, 23.494], [4.551, 7.441, 18.322], [6.16, 10.016, 19.664], [5.455, 7.2, 15.74], [6.568, 0.178, 21.706], [4.808, 4.009, 22.36], [0.824, 8.327, 19.834], [3.696, 6.454, 23.886], [3.143, 4.017, 21.247], [3.516, 7.627, 20.911], [2.377, 9.28, 15.779], [8.731, 9.18, 22.785], [10.075, 0.714, 22.229], [1.658, 3.411, 16.065], [9.087, 2.309, 24.463], [9.924, 3.846, 17.166], [2.023, 5.548, 21.851], [4.643, 1.2, 22.91], [9.68, 7.354, 18.829], [9.429, 2.562, 19.704], [8.364, 0.838, 23.344], [5.769, 9.948, 17.756], [10.422, 9.177, 21.591], [8.489, 3.965, 23.559], [10.324, 5.452, 19.395], [6.745, 4.204, 19.886], [5.44, 2.248, 15.309], [2.646, 7.581, 22.641], [1.641, 9.512, 22.39], [1.346, 4.221, 18.073], [3.584, 3.007, 15.804], [9.949, 2.481, 12.634], [1.432, 0.521, 15.696], [5.204, 6.121, 14.075], [0.562, 0.56, 13.85], [9.399, 4.08, 15.16], [3.954, 6.108, 17.005], [5.698, 5.338, 17.584], [7.98, 6.213, 18.447], [2.764, 7.221, 15.766], [5.36, 1.083, 13.876], [8.583, 3.63, 13.401], [3.825, 6.434, 12.837], [4.098, 9.977, 15.232], [1.201, 6.816, 12.834], [7.178, 6.496, 16.628], [2.726, 8.686, 11.676], [2.336, 5.795, 14.334], [10.225, 8.328, 17.131], [8.008, 5.813, 14.997]]}, "structure_after_r2SCAN": {"cell_angstrom": [10.5, 10.5, 30.0], "elements": "Si O O Si Si Si Si O O Si Si O Si O O O O O O Si O O Si O O O O Si O Si O Si O O O O O O Si O O O Si O Si O Si Si O Si O Si Si O O Si O O O O O O O Si O Si O O O O O O O O O O Hf O O O O O O Hf Hf O Hf Hf Hf Hf O Hf O O Hf Hf Hf O O O O O O Hf Hf O O O O O O O Hf O O Hf O O O O O Hf O Hf O O O O O O O Hf O Hf O Hf Hf O O O Hf O Hf Hf Mg O Mg Mg Mg Ta O O O Ta O O O O Mg O Mg O O", "tags": "1110011111001010100011011001101010001010101110000111001010011011011101011112112112111111121112112111212211211121221112212111221212211211211122111111111111111111111", "positions_angstrom": [[9.262, 9.203, 17.234], [4.643, 4.714, 10.796], [1.499, 1.753, 12.58], [3.596, 3.694, 6.877], [5.059, 10.08, 8.696], [7.918, 5.912, 13.465], [0.197, 5.518, 12.963], [9.696, 0.371, 12.535], [6.7, 4.797, 13.062], [1.521, 8.273, 12.509], [6.963, 6.134, 8.464], [6.933, 4.547, 8.754], [9.592, 9.778, 11.371], [4.485, 0.013, 5.486], [7.03, 7.171, 12.87], [4.47, 0.942, 8.0], [9.589, 0.216, 16.89], [0.477, 1.61, 8.143], [4.698, 9.013, 7.549], [1.615, 8.083, 7.335], [2.798, 4.194, 12.678], [10.357, 5.904, 9.58], [4.222, 6.594, 6.829], [0.366, 4.45, 11.717], [7.904, 3.573, 11.01], [10.227, 4.294, 7.486], [6.672, 10.283, 8.863], [4.224, 9.332, 11.447], [0.522, 4.92, 14.39], [5.058, 1.201, 6.483], [8.124, 8.408, 16.355], [3.952, 9.093, 6.085], [9.922, -0.016, 9.943], [4.401, 7.62, 5.549], [2.312, 8.982, 6.126], [0.42, 6.954, 7.263], [2.334, 5.84, 10.654], [8.428, 6.353, 7.761], [4.379, 3.328, 9.952], [5.656, 6.439, 7.572], [0.235, 8.644, 11.633], [4.059, 3.789, 8.424], [2.866, 2.539, 12.466], [3.419, 2.437, 10.916], [7.173, 3.226, 9.616], [4.502, 2.638, 6.032], [7.608, 0.792, 7.964], [0.862, 3.185, 7.961], [8.03, 2.126, 8.836], [7.011, 7.84, 11.305], [1.606, 9.066, 13.911], [0.988, 5.019, 10.315], [9.959, 5.845, 8.002], [2.048, 3.235, 6.86], [8.174, 8.955, 11.259], [10.395, 0.1, 8.397], [7.038, 6.906, 9.943], [1.39, 3.783, 9.387], [3.802, 5.15, 6.228], [4.132, 9.93, 9.962], [4.429, -0.01, 12.512], [8.996, 0.065, 7.535], [9.26, 6.15, 12.634], [3.489, 5.374, 11.722], [0.916, 9.347, 8.136], [7.404, 3.393, 12.552], [5.764, 2.518, 9.913], [5.517, 8.391, 11.364], [6.688, 1.162, 6.648], [3.796, 2.154, 13.763], [2.917, 7.122, 7.744], [6.516, 2.065, 12.646], [2.104, 0.452, 20.391], [2.013, 3.465, 20.006], [4.319, 4.873, 15.234], [7.415, -0.108, 24.516], [6.237, 9.098, 15.932], [7.616, 3.03, 17.532], [9.345, 5.669, 22.876], [2.648, 6.257, 18.196], [1.836, 1.864, 18.138], [10.609, 3.628, 22.135], [6.767, 1.332, 19.632], [5.868, 3.135, 18.533], [8.905, 3.808, 18.766], [3.056, 9.487, 17.801], [0.468, 1.644, 16.562], [6.332, 6.004, 19.715], [0.831, 2.006, 21.022], [5.943, 5.469, 23.386], [9.767, 7.209, 20.806], [6.283, 1.962, 21.538], [4.499, 9.856, 20.127], [4.256, 9.06, 23.344], [3.435, 0.781, 18.821], [0.538, 5.501, 21.555], [8.282, 7.247, 22.17], [4.558, 1.828, 17.51], [3.795, 4.16, 17.568], [6.84, 10.117, 14.303], [7.328, 4.47, 24.36], [10.316, 2.029, 14.767], [1.048, 7.17, 22.64], [6.175, 9.511, 23.326], [3.29, 8.02, 19.293], [7.016, 7.916, 20.472], [8.089, 2.335, 22.426], [6.899, 5.744, 21.656], [4.79, 4.74, 19.874], [4.515, 2.121, 20.216], [2.667, 2.132, 22.261], [8.816, 9.032, 18.829], [3.42, 0.204, 22.089], [6.741, 7.54, 23.496], [5.004, 7.271, 18.386], [6.758, 9.776, 19.606], [5.748, 7.124, 15.774], [7.061, -0.076, 21.709], [5.301, 3.756, 22.363], [1.305, 8.139, 19.832], [4.189, 6.2, 23.888], [3.62, 3.745, 21.282], [4.07, 7.305, 20.949], [2.693, 9.141, 15.777], [9.224, 8.926, 22.787], [10.568, 0.46, 22.231], [2.029, 3.222, 16.048], [9.58, 2.056, 24.466], [10.325, 3.693, 17.18], [2.516, 5.295, 21.854], [5.136, 0.946, 22.912], [10.154, 7.15, 18.838], [9.894, 2.379, 19.697], [8.858, 0.585, 23.347], [6.159, 9.784, 17.74], [10.915, 8.925, 21.615], [8.982, 3.712, 23.561], [10.793, 5.255, 19.372], [7.214, 3.976, 19.908], [5.739, 2.003, 15.287], [3.139, 7.328, 22.644], [2.134, 9.259, 22.392], [1.759, 4.028, 18.108], [3.962, 2.934, 15.793], [10.151, 2.323, 12.725], [1.713, 0.355, 15.698], [5.367, 6.125, 14.06], [0.773, 0.4, 13.9], [9.544, 3.886, 15.212], [4.27, 6.011, 17.042], [6.056, 5.168, 17.598], [8.403, 6.042, 18.469], [3.054, 7.081, 15.766], [5.573, 0.894, 13.829], [8.745, 3.453, 13.398], [3.953, 6.377, 12.852], [4.415, 9.847, 15.221], [1.329, 6.697, 12.912], [7.477, 6.358, 16.676], [2.85, 8.528, 11.655], [2.518, 5.61, 14.402], [10.571, 8.192, 17.164], [8.198, 5.652, 15.017]]}, "run_times": ["melt and quench of 2 cells with the learned potential PET-MAD, 64 runs (163 atoms): 2,509 to 5,820 s each on 4 vCPUs (AMD EPYC, Intel Xeon).", "r²SCAN relaxation, 128 runs (163 atoms): 96 to 949 s each on 16 vCPUs (AMD EPYC, Intel Xeon).", "HSE06 single point, 4 runs (163 atoms): 372 to 1,101 s each on 16 vCPUs (AMD EPYC, Intel Xeon)."]}